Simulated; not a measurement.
{"formula": "TmFe2O4", "space_group": "C2/m", "property": "electric field gradients and quadrupole couplings", "method": {"name": "r²SCAN+U (U = 2.5 eV on Fe)", "program": "our DFT code", "known_error": "In our tests on 74 crystals, none a known magnet or with a U, 83 quadrupole couplings lay typically 10% from the measured ones, but small ones can be far off, and in four salts with nearly degenerate d orbitals Fe's Mössbauer splittings were mostly 1.6 to 3 times too large."}, "notes": ["The gradients are for atoms at rest. Vzz is the tensor's principal value of largest size. A coupling is the size of eQVzz/h, for the isotope's tabulated quadrupole moment Q (Stone, IAEA, INDC(NDS)-0833, 2021). A site's number counts its element's sites in the structure's order.", "The gradients are those of the magnetic state, whose order, uneven filling of the orbitals or slight distortion can give a site a gradient or an asymmetry that the structure's symmetry forbids. Where it makes a site's atoms differ, the largest is given. An NQR line leaves out the hyperfine field of that order, which would split it.", "In our tests on five metals of lanthanides with 4f in the core, each relaxed in both codes, our DFT code's and VASP's gradients at atoms other than the lanthanide and Pt differed by up to a quarter, and small ones and their asymmetries by more.", "Any hyperfine field from the 4f moments of Tm is left out.", "The remaining notes are on the crystal's structure and ground state.", "Tm is calculated as trivalent, with its 4f electrons held in the core, so their moment and levels are left out. Its PAW file is pslibrary's, regenerated with an added f projector that was set by agreement with VASP.", "r²SCAN+U can choose the wrong magnetic order, or give one to a crystal that really has none.", "With a U, an order of the d orbitals can distort a crystal far more than it really does."], "caution": "Some of these results are doubtful; see the notes after them.", "structure": {"cell": {"a": 5.997, "b": 3.463, "c": 8.525, "beta": 103.19}, "sites": [["Tm", "2a", 0, 0, 0], ["Fe", "4i", 0.2152, 0, 0.6416], ["O", "4i", 0.129, 0, 0.3843], ["O", "4i", 0.2938, 0, 0.8776]], "relaxed_in": "r²SCAN+U (U = 2.5 eV on Fe)", "starting_structure": "a calculated one from the Materials Project"}, "values": {"sites": {"Tm": {"Vzz_1e21_V_per_m2": null}, "Fe": {"Vzz_1e21_V_per_m2": 6.7, "asymmetry": 0.2}, "O1": {"Vzz_1e21_V_per_m2": -2.86, "asymmetry": 0.4, "Vzz_axis": "towards a neighbouring Fe", "isotope": "17O", "quadrupole_coupling_size_MHz": 1.77, "highest_NQR_line_MHz": 0.516}, "O2": {"Vzz_1e21_V_per_m2": 2.02, "asymmetry": 0.1, "Vzz_axis": "towards a neighbouring Fe", "isotope": "17O", "quadrupole_coupling_size_MHz": 1.25, "highest_NQR_line_MHz": 0.374}}}, "ground_state": {"method": "r²SCAN+U", "program": "our DFT code", "energy_above_hull_meV_per_atom": 56, "magnetic_order_without_4f_moments": "antiferromagnetic"}, "notes_on_the_results": {"notes": ["In 10²¹ V/m², Vzz comes out as +27.2 (asymmetry 0.00) at Tm. That isn't given as a value, since the 4f electrons are frozen as a round shell, which leaves out their own gradient.", "By Löwdin's projections, O1's p orbital along the axis of Vzz holds 1.78 electrons, and the two across it 1.73 each on average; O2's p orbital along the axis of Vzz holds 1.68 electrons, and the two across it 1.71 each on average. These counts move charge from anions to cations, so they compare only between sites with like neighbours, and to about 0.03 electron. In our tests an imbalance of under 0.2 electron followed the gradient poorly.", "At Fe, a coarser mesh of k-points may change the gradient by up to a quarter, or by 0.04 × 10²¹ V/m² where it is small.", "The remaining notes are on the crystal's structure and ground state.", "The crystal's structure is within 0.1 Å of space group R-3m.", "The crystal's relaxation began in space group R-3m with 7 atoms in the primitive cell, and didn't keep that symmetry.", "Another structure of this formula, one built by analogy with a form of YFe₂O₄, in space group C2/m, lies 30 meV per atom below the crystal.", "The lowest calculated mixture of competing phases rests on the fitted energy of Fe, with which that metal's compounds are usually off by 0.1 eV for each of its atoms, and seldom by over 0.3. Alloys and other metal-rich compounds of Fe are left out in r²SCAN+U, and one of them might lower the mixture.", "The electrons with a U may settle in several states, and this is the lowest that a search found in this cell.", "The crystal comes out as a metal with its U, which suits insulators: a U favours moments, and an order of charges or orbitals that would open a gap can be missed."]}, "run_times": {"this_property": ["Our DFT code, r²SCAN+U single point with electric field gradients, 2 runs (14 atoms, spin-polarised): 42 s (540 k-points) and 83 s (1,152 k-points) on 16 vCPUs (AMD EPYC).", "Our DFT code, r²SCAN+U single point (14 atoms, 576 k-points, spin-polarised): 1.9 min on 16 vCPUs (AMD EPYC).", "Together these used 64 vCPU-minutes."]}}